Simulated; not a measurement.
{"property": "XPS core-level shifts at a defect", "host": "β-Ga₂O₃", "formula": "Ga2O3", "space_group": "C2/m", "defect": "Mg on a site of Ga next to Sn on a site of Ga", "symbol": "Mg_Ga–Sn_Ga(0)", "charge": 0, "series": ["Core-level shifts of Mg in β-Ga₂O₃", "Core-level shifts of Sn in β-Ga₂O₃", "Core-level shifts of the host's atoms around a guest on a site of Ga next to Sn on a site of Ga in β-Ga₂O₃"], "method": "Every value is calculated by DFT, and not measured, in the plane-wave PAW program VASP 6.6.1. The cell has 170 sites, on a lattice from r²SCAN in our DFT code, with one mean-value k-point, a cutoff of 410 eV, a finer grid for the density than usual and the PAW files Ga_d_GW, Mg_GW, O and Sn_d. The start is the lowest state of this charge in an earlier search of many sites, shapes and spins, in r²SCAN and HSE06. Its relaxation is in the meta-GGA r²SCAN, as a closed shell. That state's bonds, charges and core levels are used to choose at most three atoms, within 5.5 Å of the defect. On that structure, r²SCAN, the screened hybrid HSE06 and the GGA PBEsol give each one's binding energy as the difference of two total energies (ΔSCF), without and with a whole core hole. Its electron leaves the cell, the valence electrons relax, and the atoms and the other core electrons are held. The hole has no spin, and there is no spin–orbit coupling. Such an energy holds a constant of the PAW file, so only its shift is given, from a reference in the same supercell. Our own code aligns each cell with the perfect one by its far atoms' core levels, and takes out the potential of a charged defect's images, as Kumagai and Oba's point charges (Phys. Rev. B 89, 195205) in the crystal's calculated static permittivity. Bader charges are from critic2, with the smooth valence density summed in the whole density's basins, so they can differ from all-electron ones. The warm-ups start from neutral atoms' density, which in a charged cell draws a harmless warning from VASP's mixer (BRMIX).", "definitions": "A positive shift is to a higher binding energy. It's that between two peaks of one sample, with one Fermi level, in the limit of few defects. A defect that moves the Fermi level also moves all the peaks together, which isn't counted. A charged defect's own potential is counted, with no screening by free carriers or by a nearby defect of the other sign. The initial-state part is from the Kohn–Sham core level in the ground state, and the screening part is the rest, which is negative where the electrons screen the hole better than at the reference. The final state is the one that an SCF with a closed shell reached, and there are no satellites, widths or intensities. Few atoms lie beside a dilute defect, so a shift doesn't show that its peak could be seen. A small v is a vacancy.", "lab_check": "This method missed its lab check, whose mark was a mean miss of 25%. On 36 shifts of a host's atom with one or two known bonds changed, r²SCAN's mean miss was 0.63 eV, or 56% of the measured shifts' mean size (59% in HSE06 and 52% in PBEsol). Of the 34 that were measured at 0.3 eV or more, it gave 33 the right sign and 1 almost no shift, but it gave the smaller shift of Si–H in silicon the wrong sign. All are lines of O, C, Si, Ge or As, so no metal's line was checked, and none was measured at a lone defect in a bulk crystal. They are of the same bond at a surface, at an interface or in a film, where its strain, screening and charge differ. Our shift was too large in 13 of the 14 where our defect was charged (mostly O–H), and too small in 15 of the 22 where it was neutral. On 6 shifts between two forms of a guest, mostly in heavily doped or implanted samples, r²SCAN's mean miss was 2.55 eV (89%), with every sign right. Most of that miss is from two shifts in SiO₂ between forms of opposite charge, which it made about 2.5 times too large.", "known_error": "In our tests in r²SCAN, a cell about twice as large moved 35 shifts at 16 charged defects by a mean 0.02 eV (1.5% of their mean size) and at most 0.08, and 12 shifts at 6 neutral ones by a mean 0.04 eV (6%) and at most 0.15, at a deep defect in silicon. A cutoff of 600 eV with harder PAW files for the light elements moved 20 shifts by a mean 0.01 eV (0.7%). Like atoms' core levels in the perfect cells differ by up to 0.04 eV, and mostly by under 0.01, so a shift of under 0.1 eV means little. Searching 61 defects again, with three times the random moves, found a lower state at 7 of their 183 stable charges (4%).", "notes": ["In our test on one pair of gas molecules, the frozen core of this PAW file for Mg made the Mg 2p shift 13% larger than all-electron ΔSCF's in PySCF."], "lines": [{"line": "Mg 2p", "atom": "Mg1", "which": "the defect's own Mg", "neighbours_in_r²SCAN": "6 O at 1.99 to 2.17 Å", "Bader_charge_in_r²SCAN_e": 1.69, "against": "the line of Mg_Ga(-1) in the same crystal", "shift_eV": {"r²SCAN": 0.45, "HSE06": 0.46, "PBEsol": 0.43}, "agreement_between_methods": "The three methods agree on the sign. They span 0.03 eV, or 7% of their mean size.", "parts_in_r²SCAN_eV": {"initial_state": 0.45, "screening": 0.0}, "alignment_and_images_included_in_r²SCAN_eV": 0.39, "reference_sites_in_r²SCAN": [{"neighbours": "6 O at 1.99 to 2.14 Å", "Bader_charge_e": 1.69}]}, {"line": "Sn 3d", "atom": "Sn2", "which": "the defect's own Sn", "neighbours_in_r²SCAN": "6 O at 1.99 to 2.12 Å", "Bader_charge_in_r²SCAN_e": 2.55, "against": "the line of Sn_Ga(+1) in the same crystal", "shift_eV": {"r²SCAN": -0.46, "HSE06": -0.47, "PBEsol": -0.44}, "agreement_between_methods": "The three methods agree on the sign. They span 0.03 eV, or 7% of their mean size.", "parts_in_r²SCAN_eV": {"initial_state": -0.48, "screening": 0.02}, "alignment_and_images_included_in_r²SCAN_eV": -0.33, "reference_sites_in_r²SCAN": [{"neighbours": "6 O at 2.02 to 2.10 Å", "Bader_charge_e": 2.56}]}, {"line": "O 1s", "atom": "O5", "which": "the O whose bonds the defect changes most, or one of several such, which is on or near a site of its own, 2.0 Å from the nearest part of the defect", "neighbours_in_r²SCAN": "1 Ga at 1.82 Å, 1 Sn at 1.99 Å and 1 Mg at 2.04 Å", "Bader_charge_in_r²SCAN_e": -1.33, "against": "the line of O on the same kind of site in the perfect crystal", "shift_eV": {"r²SCAN": -0.06, "HSE06": -0.07, "PBEsol": -0.09}, "shift_from_the_mean_line_of_all_its_sites_eV": {"r²SCAN": -0.29, "HSE06": -0.3, "PBEsol": -0.31}, "agreement_between_methods": "The three methods agree that it's within 0.1 eV of zero. They span 0.03 eV.", "parts_in_r²SCAN_eV": {"initial_state": -0.15, "screening": 0.09}, "alignment_and_images_included_in_r²SCAN_eV": 0.06, "reference_sites_in_r²SCAN": [{"share": 0.33, "neighbours": "4 Ga at 1.87 to 2.08 Å", "Bader_charge_e": -1.31, "shift_from_the_mean_eV": 0.1}, {"share": 0.33, "neighbours": "3 Ga at 1.84 to 1.94 Å", "Bader_charge_e": -1.3, "shift_from_the_mean_eV": 0.12}, {"is_this_atom's": true, "share": 0.33, "neighbours": "3 Ga at 1.84 to 1.94 Å", "Bader_charge_e": -1.3, "shift_from_the_mean_eV": -0.22}]}], "structure_in_r²SCAN": {"shape": "One Mg lies on a 6-fold site of Ga, with 6 O at 1.99 to 2.17 Å. One Sn lies on a 6-fold site of Ga, with 6 O at 1.99 to 2.12 Å. Those two atoms are 3.09 Å apart. The site of Ga that holds Mg is of kind 2 of 2, which has 6 O at 1.94 to 2.07 Å in the perfect crystal. The site of Ga that holds Sn is of kind 2 of 2, which has 6 O at 1.94 to 2.07 Å in the perfect crystal.", "largest_force_eV_per_Å": 0.03, "triplet_above_the_closed_shell_at_this_structure_and_k_point_eV": 3.58, "nearest_and_most_shifted_atoms": {"columns": "atom, x, y and z (Å from the defect's middle), Bader charge (e), and initial-state shift (eV; Ga 2p, Mg 2p, O 1s and Sn 3d) from its own site in the perfect crystal, or for one of the defect's own atoms from its reference", "rows": ["Mg1 0.008 -1.546 0.006 +1.69 +0.45", "Sn2 -0.008 1.546 -0.006 +2.55 -0.48", "O3 -1.948 -1.471 -0.357 -1.34 -0.64", "O4 0.419 -3.083 -1.193 -1.35 -0.75", "O5 0.409 0.030 -1.232 -1.33 -0.15", "O6 -2.001 1.559 -0.367 -1.30 +0.39", "O7 0.345 3.157 -1.202 -1.30 +0.45", "O8 1.942 -1.469 0.748 -1.35 -0.48", "O9 -0.148 0.069 1.452 -1.34 +0.02", "O10 1.956 1.591 0.683 -1.31 +0.29", "O11 -0.147 -3.072 1.427 -1.34 -0.49", "O12 -0.168 3.109 1.415 -1.31 +0.41", "Ga13 0.012 -4.515 -0.010 +2.00 -0.26", "Ga14 1.719 -3.004 2.083 +2.00 -0.17", "Ga15 -0.007 4.670 -0.001 +2.00 +0.20", "Ga16 1.758 -0.005 2.121 +2.00 +0.02"]}, "references": {"Mg_Ga(-1)": "One Mg lies on a 6-fold site of Ga, with 6 O at 1.99 to 2.14 Å. The site of Ga that holds Mg is of kind 2 of 2, which has 6 O at 1.94 to 2.07 Å in the perfect crystal.", "Sn_Ga(+1)": "One Sn lies on a 6-fold site of Ga, with 6 O at 2.02 to 2.10 Å. The site of Ga that holds Sn is of kind 2 of 2, which has 6 O at 1.94 to 2.07 Å in the perfect crystal."}, "primitive_cell_Å": ["0.0000 3.0398 0.0000", "-1.3888 0.0000 5.6410", "6.1283 -1.5199 0.0022"], "supercell_matrix": [[-2, -2, -1], [-4, 1, 0], [1, -1, -2]], "nearest_image_Å": 12.6}, "run_times": ["r²SCAN relaxation in VASP, with core levels and a triplet's single point, 3 runs (170 atoms): 1,281 to 1,881 s each on 16 vCPUs (AMD EPYC, Intel Xeon).", "r²SCAN relaxation of the perfect cell in VASP, with core levels (170 atoms): 1,010 s on 16 vCPUs (AMD EPYC).", "r²SCAN single point in VASP, and its Bader charges in critic2, 4 runs (170 atoms): 614 to 828 s each on 16 vCPUs (AMD EPYC, Intel Xeon).", "r²SCAN single points without a core hole and with each, in VASP, from a semilocal warm-up, 4 runs (170 atoms): 1,402 to 2,434 s each on 16 vCPUs (AMD EPYC, Intel Xeon).", "HSE06 single point without a core hole, in VASP, from a semilocal warm-up, 4 runs (170 atoms): 2,408 to 3,511 s each on 16 vCPUs (AMD EPYC).", "HSE06 single point with a core hole, in VASP, from a semilocal warm-up, 8 runs (170 atoms): 2,647 to 3,495 s each on 16 vCPUs (AMD EPYC, Intel Xeon).", "PBEsol single points without a core hole and with each, in VASP, from a semilocal warm-up, 4 runs (170 atoms): 681 to 946 s each on 16 vCPUs (AMD EPYC).", "PBEsol single point without a core hole, in VASP, from a semilocal warm-up (170 atoms): 371 s on 16 vCPUs (AMD EPYC)."]}